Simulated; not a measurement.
{"formula": "YCu2Ge2", "space_group": "I4/mmm", "property": "vacancy", "of": {"defect": "Ge vacancy", "charge": 0}, "method": {"name": "r²SCAN supercell, relaxed in a fixed cell", "program": "dft", "known_error": "In 25 pure metals the vacancy's energy was 0.3 eV from the measured one on average and up to 1.1 eV off; no alloy or metallic compound was checked, and of magnetic compounds only two oxides, whose O vacancies were 0.3 and 0.9 eV too high."}, "notes": ["It is in a supercell of 60 atoms that repeats every 10.3 Å.", "In the compound the chemical potential of Ge is at most its element's, and wherever it is lower, the vacancy costs less by as much."], "caution": "Some of these results are doubtful; see the notes after them.", "structure": {"cell": {"a": 4.033, "c": 10.257}, "sites": [["Y", "2a", 0, 0, 0], ["Cu", "4d", 0, 0.5, 0.25], ["Ge", "4e", 0, 0, 0.3805]], "relaxed_in": "r²SCAN", "starting_structure": "a calculated one from the Materials Project"}, "values": {"formation_energy_with_its_atom_put_in_its_element_eV": 1.83, "the_same_with_no_atom_moved_eV": 2.22, "element_as": "Ge (space group Fd-3m)", "change_of_net_moment_muB": 0.0}, "ground_state": {"method": "r²SCAN", "program": "dft", "energy_above_hull_meV_per_atom": 0, "magnetic_order": "none"}, "notes_on_the_results": {"notes": ["The energy with no atom moved is rough, since it adds the gain by relaxing as found on the relaxation's coarser k-points.", "Relaxing moves the nearest atoms: 4 Cu by 0.18 Å inwards; 1 Ge by 0.27 Å inwards.", "The final run's finer k-points lowered the vacancy's energy by 0.19 eV, which is included. A learned potential (PET-OMat) gave DFT its first guess, and found no other low minimum by pushing the atoms around this vacancy."]}, "run_times": {"this_property": ["The learned potential PET-OMat, relaxations of a supercell with a vacancy (59 atoms, 1 defect position): 27 s on 16 vCPUs (AMD EPYC).", "r²SCAN relaxation in a fixed cell, 2 runs (16 k-points, 4 steps): 32 s (59 atoms) and 32 s (60 atoms) on 16 vCPUs (AMD EPYC).", "r²SCAN single point, 4 runs (59 atoms): from 20 s (16 k-points) to 2.5 min (144 k-points) on 16 vCPUs (AMD EPYC), summing to 4.6 min.", "r²SCAN single point, 2 runs (5 atoms): 6 s (192 k-points) and 16 s (1,728 k-points) on 4 vCPUs (AMD EPYC).", "Together these used 1.7 vCPU-hours.", "Its runs, timed or not, include those on the perfect crystal, but not any shared ones behind its element's energy."]}}